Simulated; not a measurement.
{"formula": "VMnAs", "space_group": "Amm2", "property": "magnetic ground state among collinear orders", "method": {"name": "r²SCAN", "program": "dft", "known_error": "On metals of V to Ni other than oxides and halides in our tests, it told rightly whether a magnet has a net moment or is an antiferromagnet in 82 of 96, made strong magnets' net moments 14% too large on average, and gave moments to 13 of 22 that have no magnetic order. Its competing phases and elements may have used any of our builds. Put on one zero, their energies agreed within 0.13 meV per atom in nine of ten, but about one magnetic run in fifty ended in another state."}, "notes": ["The moments are spins alone, and a site's is that within a sphere whose radius is about 0.4 of its atom's shortest bond.", "A label such as V1 counts that element's sites, in the structure's order.", "The polarisation is averaged over about 0.1 eV.", "Moments that are too large can reverse the polarisation's sign, as they do in iron.", "In our tests r²SCAN made most magnetic metals' net moments too large, a few by over half. A weak moment can be several times too large, and even a large one may not be real.", "r²SCAN's large moments on Mn made several metals' volumes over 5% too large in our tests."], "caution": "Some of these results are doubtful; see the notes after them.", "values": {"magnetic_order": "ferrimagnetic", "kind_of_order_is_decided_in_this_method": true, "net_moment_μB_per_formula_unit": 0.22, "magnetisation_T": 0.061, "site_moments_μB": {"V1": -0.77, "V2": -1.04, "Mn1": -2.86, "Mn2": 3.22, "As2": 0.05}, "spin_polarisation_at_fermi_level_percent": 9, "list_of_orders": [{"order": "spins opposed in all of the Mn–V pairs at 2.77 Å, none of the V–V pairs at 3.43 Å and none of the Mn–Mn pairs at 3.44 Å (1.5 μB on only 1/3 of the V)", "energy_meV_per_magnetic_atom": -123}, {"order": "spins opposed in 2/3 of the Mn–V pairs at 2.77 Å, 4/9 of the V–V pairs at 3.43 Å and none of the Mn–Mn pairs at 3.44 Å", "energy_meV_per_magnetic_atom": -111}, {"order": "spins opposed in all of the Mn–V pairs at 2.77 Å, 4/9 of the V–V pairs at 3.43 Å and none of the Mn–Mn pairs at 3.44 Å (0.5 to 1.0 μB on V)", "energy_meV_per_magnetic_atom": -107}, {"order": "the ground state's order (spins opposed in 2/3 of the Mn–V pairs at 2.77 Å, none of the V–V pairs at 3.43 Å and none of the Mn–Mn pairs at 3.44 Å)", "energy_meV_per_magnetic_atom": -106}, {"order": "Mn opposed to V (spins opposed in all of the Mn–V pairs at 2.77 Å, none of the V–V pairs at 3.43 Å and none of the Mn–Mn pairs at 3.44 Å) (1.8 μB on V)", "energy_meV_per_magnetic_atom": -62}, {"order": "parallel spins (0.3 μB on V)", "energy_meV_per_magnetic_atom": 0}]}, "structure": {"cell": {"a": 3.438, "b": 11.337, "c": 6.493}, "sites": [["V", "2a", 0, 0, 0], ["V", "4d", 0, 0.2142, 0.4231], ["Mn", "2b", 0.5, 0, 0.3483], ["Mn", "4e", 0.5, 0.1303, 0.7382], ["As", "2a", 0, 0, 0.6007], ["As", "4e", 0.5, 0.1615, 0.1164]], "relaxed_in": "r²SCAN", "starting_structure": "a guess, made by putting other elements into another crystal's structure, and relaxing or resizing it with learned potentials"}, "ground_state": {"method": "r²SCAN", "program": "dft", "energy_above_hull_meV_per_atom": 101}, "notes_on_the_results": {"notes": ["By their coarse meshes of k-points, the list's energies can be several meV off.", "The crystal's relaxation began in space group P-62m with 9 atoms in the primitive cell, and didn't keep that symmetry.", "The crystal lies 101 meV per atom above another structure of this formula, a measured one (COD 1008988) in space group P4/nmm.", "Spins are opposed in all of the Mn2–V2 pairs at 2.74 Å and in all of the Mn2–V1 pairs at 2.83 Å.", "This is the lowest state found from 27 collinear starts. The list's distances and energies, per V or Mn atom, are from rougher runs with fewer k-points, on one structure from earlier in the search, far from the final one. With the two compared states relaxed and with the full k-points, this state lies 22 meV per V or Mn atom below the state that parallel spins led to. The order that is lowest in the list has no final run to set against this one, so the pattern of the opposed spins is in doubt. Some spins of a parallel start turned over by themselves, so there is no relaxed parallel state to compare with. The list leaves out further states, from −83 up.", "By our own fit to the orders' energies, the couplings compete. So a non-collinear order, which this search leaves out, is likely to be lower."]}}